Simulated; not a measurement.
{"formula": "Sc5As3", "space_group": "Pnma", "property": "electric field gradients and quadrupole couplings", "method": {"name": "r²SCAN", "program": "dft", "known_error": "In our tests on 74 crystals, 83 quadrupole couplings of various elements lay typically 10% from the measured ones, and within 25% four times in five, though small ones can be far off."}, "notes": ["The gradients are for atoms at rest. Vzz is the tensor's principal value of largest size. A coupling is the size of eQVzz/h, for the isotope's tabulated quadrupole moment Q (Stone, IAEA, INDC(NDS)-0833, 2021). A site's number counts its element's sites in the structure's order."], "caution": "Some of these results are doubtful; see the notes after them.", "values": {"sites": {"Sc1": {"Vzz_1e21_V_per_m2": -2.05, "asymmetry": 0.94, "isotope": "45Sc", "quadrupole_coupling_size_MHz": 10.9, "highest_NQR_line_MHz": 2.12}, "Sc2": {"Vzz_1e21_V_per_m2": 1.25, "asymmetry": 0.82, "isotope": "45Sc", "quadrupole_coupling_size_MHz": 6.65, "highest_NQR_line_MHz": 1.32}, "Sc3": {"Vzz_1e21_V_per_m2": -3.99, "asymmetry": 0.4, "isotope": "45Sc", "quadrupole_coupling_size_MHz": 21.2, "highest_NQR_line_MHz": 4.47}, "Sc4": {"Vzz_1e21_V_per_m2": -4.15, "asymmetry": 0.69, "isotope": "45Sc", "quadrupole_coupling_size_MHz": 22.1, "highest_NQR_line_MHz": 4.49}, "As1": {"Vzz_1e21_V_per_m2": 5.5, "asymmetry": 0.42, "Vzz_axis": "at 89° to its shortest bond (to Sc)", "isotope": "75As", "quadrupole_coupling_size_MHz": 41.4, "highest_NQR_line_MHz": 21.3}, "As2": {"Vzz_1e21_V_per_m2": 3.25, "asymmetry": 0.95, "Vzz_axis": "at 89° to its shortest bond (to Sc)", "isotope": "75As", "quadrupole_coupling_size_MHz": 24.4, "highest_NQR_line_MHz": 13.9}}}, "structure": {"cell": {"a": 10.751, "b": 8.137, "c": 7.245}, "sites": [["Sc", "4c", 0.004, 0.25, 0.0294], ["Sc", "4c", 0.2219, 0.25, 0.3346], ["Sc", "4c", 0.2941, 0.25, 0.8487], ["Sc", "8d", 0.0718, 0.0532, 0.6902], ["As", "4c", 0.4817, 0.25, 0.0836], ["As", "8d", 0.1725, 0.5094, 0.0627]], "relaxed_in": "r²SCAN", "starting_structure": "a calculated one from the Materials Project"}, "ground_state": {"method": "r²SCAN", "program": "dft", "energy_above_hull_meV_per_atom": 0, "magnetic_order": "none"}, "notes_on_the_results": {"notes": ["By Löwdin's projections, As1's p orbital along the axis of Vzz holds 1.36 electrons, and the two across it 1.40 each on average; As2's p orbital along the axis of Vzz holds 1.37 electrons, and the two across it 1.39 each on average. These counts move charge from anions to cations, so they compare only between sites with like neighbours, and to about 0.03 electron. In our tests an imbalance of under 0.2 electron followed the gradient poorly.", "At Sc1, Sc2, Sc3 and Sc4, a coarser mesh of k-points may change the gradient by up to a quarter, or by 0.04 × 10²¹ V/m² where it is small.", "Where the asymmetry is near 1, Vzz's sign and axis say little."]}, "run_times": {"this_property": ["r²SCAN single point with electric field gradients, 2 runs (32 atoms): 32 s (90 k-points) and 39 s (180 k-points) on 16 vCPUs (AMD EPYC).", "r²SCAN single point (32 atoms, 144 k-points): 67 s on 16 vCPUs (AMD EPYC).", "Together these used 37 vCPU-minutes."]}}